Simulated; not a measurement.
{"formula": "CaGe2S4", "space_group": "Pnma", "property": "orbital make-up of the electronic states", "method": {"name": "r²SCAN, with Löwdin's projections of the states", "program": "our DFT code", "known_error": "In our tests on 61 crystals, our DFT code and VASP agreed within 0.05 eV on a centre and 1 point on a share nine times in ten, but another choice of orbitals often changes a share by 10 to 60% of itself, and typically moves a centre by 0.1 eV, or by 0.3 for an early metal's d and 0.7 for a metal's p."}, "notes": ["Our DFT code projects the states on free atoms' orbitals, made orthogonal by Löwdin's method, and our own script averages over energy, so counts and shares are approximate.", "A shell's centre is the mean energy of the middle 80% of its filled states, over all its element's atoms, and its marks are the means around their 10% and 90% points. Its count includes its share of the bonds, so a formally empty shell has one too.", "Energies are from the valence-band top, and states are counted down to −17 eV. A shell may have gaps between its marks, so its centre is a mean and needn't be a level. Weight in a distant band can pull a mark far out, and the centre too.", "The shares of the highest filled and the lowest empty state are means over any states that are degenerate with them. Those within 0.3 eV can differ, since a flatter band nearby can outweigh that state.", "The rest of the states lies in shells that aren't named, such as most elements' outer s, or in no orbital, as between the atoms. Most metals' empty p shells aren't projected on, so their neighbours' counts and shares take in part of that weight.", "The empty d shell of Ca is projected on for the shares, and not for the counts.", "The d shell of Ca is wide enough to take in part of the neighbours' states, so its weight in the filled states can be too high.", "The remaining notes are on the crystal's structure and ground state.", "The gap in r²SCAN is typically 20 to 30% too narrow, by our tests."], "structure": {"cell": {"a": 13.712, "b": 7.976, "c": 6.215}, "sites": [["Ca", "4c", 0.2297, 0.25, 0.4836], ["Ge", "4a", 0, 0, 0], ["Ge", "4c", 0.4136, 0.25, 0.9038], ["S", "4c", 0.0624, 0.25, 0.7423], ["S", "4c", 0.4119, 0.25, 0.2574], ["S", "8d", 0.1612, 0.5313, 0.2523]], "relaxed_in": "r²SCAN", "starting_structure": "a calculated one from the Alexandria database"}, "values": {"filled_shells": {"Ge 4s": {"electrons_per_atom": 1.6, "centre_eV": -7.88, "lower_mark_eV": -14.5, "upper_mark_eV": -0.8}, "Ge 4p": {"electrons_per_atom": 1.9, "centre_eV": null, "lower_mark_eV": null, "upper_mark_eV": -2.5}, "S 3p": {"electrons_per_atom": 4.8, "centre_eV": -2.78, "lower_mark_eV": -5.7, "upper_mark_eV": -1.2}}, "shares_within_0.3_eV_of_the_valence_band_top_percent": {"S 3p": 69, "Ge 4s": 24, "Ca 3d": 3, "Ge 4p": 2, "the rest": 3}, "shares_within_0.3_eV_of_the_conduction_band_bottom_percent": {"S 3p": 34, "Ge 4s": 26, "Ca 3d": 15, "Ge 4p": 13, "the rest": 12}, "shares_of_the_highest_filled_state_percent": {"S 3p": 73, "Ge 4s": 23, "Ge 4p": 2, "the rest": 2}, "shares_of_the_lowest_empty_state_percent": {"S 3p": 33, "Ge 4s": 27, "Ca 3d": 17, "Ge 4p": 12, "the rest": 11}}, "ground_state": {"method": "r²SCAN", "program": "our DFT code", "energy_above_hull_meV_per_atom": 59, "magnetic_order": "none"}, "notes_on_the_results": {"notes": ["Part of Ge 4p lies far down, among the s bands, which pull its lower mark down to −13.0 eV, and can pull its centre too, which comes out at −5.89 eV, so neither is given as a value."]}, "run_times": {"this_property": ["Our DFT code, r²SCAN single point with density of states, 2 runs (28 atoms, 48 k-points, 252-point k-mesh for the density of states): 52 to 57 s each on 16 vCPUs (AMD EPYC).", "Of these, the runs added for the analysis of the shells (methods run: r²SCAN) used 14 vCPU-minutes.", "Of these, the runs added for the analysis of the band edges (methods run: r²SCAN) used 15 vCPU-minutes.", "A calculation may also rest on runs that weren't added for it."]}}